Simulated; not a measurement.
{"formula": "Ca6AgAu3", "space_group": "P2_1/m", "property": "electric field gradients and quadrupole couplings", "method": {"name": "r²SCAN", "program": "dft", "known_error": "These runs use's own PAW data, which differ from the ground state's."}, "notes": ["The gradients are for atoms at rest. Vzz is the tensor's principal value of largest size. A coupling is the size of eQVzz/h, for the isotope's tabulated quadrupole moment Q (Stone, IAEA, INDC(NDS)-0833, 2021). A site's number counts its element's sites in the structure's order.", "Spin–orbit coupling is left out, which can move the gradients at and beside Au. In our tests it moved some heavy elements' by next to nothing, and Bi's in Bi₂Se₃ by over half."], "caution": "Some of these results are doubtful; see the notes after them.", "values": {"sites": {"Ca1": {"Vzz_1e21_V_per_m2": 0.59, "asymmetry": 0.88, "isotope": "43Ca", "quadrupole_coupling_size_MHz": 0.585, "highest_NQR_line_MHz": 0.115}, "Ca2": {"Vzz_1e21_V_per_m2": -1.36, "asymmetry": 0.41, "isotope": "43Ca", "quadrupole_coupling_size_MHz": 1.34, "highest_NQR_line_MHz": 0.282}, "Ca3": {"Vzz_1e21_V_per_m2": 1.9, "asymmetry": 0.3, "isotope": "43Ca", "quadrupole_coupling_size_MHz": 1.88, "highest_NQR_line_MHz": 0.399}, "Ca4": {"Vzz_1e21_V_per_m2": 1.2, "asymmetry": 0.38, "isotope": "43Ca", "quadrupole_coupling_size_MHz": 1.18, "highest_NQR_line_MHz": 0.25}, "Ca5": {"Vzz_1e21_V_per_m2": -1.71, "asymmetry": 0.59, "isotope": "43Ca", "quadrupole_coupling_size_MHz": 1.69, "highest_NQR_line_MHz": 0.348}, "Ca6": {"Vzz_1e21_V_per_m2": 1.33, "asymmetry": 0.66, "isotope": "43Ca", "quadrupole_coupling_size_MHz": 1.31, "highest_NQR_line_MHz": 0.268}, "Ag": {"Vzz_1e21_V_per_m2": 2.97, "asymmetry": 0.56}, "Au1": {"Vzz_1e21_V_per_m2": -12.8, "asymmetry": 0.28, "Vzz_axis": "at 87° to its shortest bond (to Ca)", "isotope": "197Au", "quadrupole_coupling_size_MHz": 170, "highest_NQR_line_MHz": 85.9}, "Au2": {"Vzz_1e21_V_per_m2": -21.2, "asymmetry": 0.88, "Vzz_axis": "at 83° to its shortest bond (to Ca)", "isotope": "197Au", "quadrupole_coupling_size_MHz": 280, "highest_NQR_line_MHz": 157}, "Au3": {"Vzz_1e21_V_per_m2": -11.1, "asymmetry": 0.01, "Vzz_axis": "towards a neighbouring Ca", "isotope": "197Au", "quadrupole_coupling_size_MHz": 146, "highest_NQR_line_MHz": 73.2}}}, "structure": {"cell": {"a": 11.025, "b": 4.327, "c": 13.031, "beta": 110.12}, "sites": [["Ca", "2e", 0.0241, 0.25, 0.3877], ["Ca", "2e", 0.0762, 0.25, 0.909], ["Ca", "2e", 0.3925, 0.25, 0.568], ["Ca", "2e", 0.6566, 0.25, 0.9027], ["Ca", "2e", 0.6627, 0.25, 0.204], ["Ca", "2e", 0.7553, 0.25, 0.6786], ["Ag", "2e", 0.4223, 0.25, 0.2908], ["Au", "2e", 0.1368, 0.25, 0.1597], ["Au", "2e", 0.3988, 0.25, 0.9633], ["Au", "2e", 0.8041, 0.25, 0.4659]], "relaxed_in": "r²SCAN", "starting_structure": "a calculated one from the Alexandria database"}, "ground_state": {"method": "r²SCAN", "program": "dft", "energy_above_hull_meV_per_atom": 74, "magnetic_order": "none"}, "notes_on_the_results": {"notes": ["By Löwdin's projections in the DFT code, Au1's d orbitals hold 9.70 electrons, and dxy + dx²−y² − (dxz + dyz)/2 − dz² is −0.01, with z along the axis of Vzz; Au2's d orbitals hold 9.70 electrons, and dxy + dx²−y² − (dxz + dyz)/2 − dz² is −0.01, with z along the axis of Vzz; Au3's d orbitals hold 9.69 electrons, and dxy + dx²−y² − (dxz + dyz)/2 − dz² is +0.01, with z along the axis of Vzz. These counts move charge from anions to cations, so they compare only between sites with like neighbours, and to about 0.03 electron. A positive imbalance makes Vzz more positive, but uneven p orbitals, which aren't counted, often outweigh it.", "The gradient at Au1, Au2 and Au3 is less sure than the known error says. Those of linear gold(I) were 11 to 38% too small, and those of square-planar gold(III) up to 1.9 mm/s off, most of all where the measured one is near zero.", "At Ca1, Ca2, Ca3, Ca4, Ca5, Ca6 and Ag, a coarser mesh of k-points may change the gradient by up to a quarter, or by 0.04 × 10²¹ V/m² where it is small.", "Where the asymmetry is near 1, Vzz's sign and axis say little."]}, "run_times": {"this_property": ["r²SCAN single point with electric field gradients (20 atoms, 320 k-points): 1.7 min on 16 vCPUs (Intel Xeon).", "r²SCAN single point with electric field gradients on a coarser k-mesh as a check (20 atoms, 160 k-points): 4.2 min on 4 vCPUs (Intel Xeon).", "r²SCAN single point (20 atoms, 160 k-points): 76 s on 16 vCPUs (Intel Xeon).", "Together these used 64 vCPU-minutes."]}}